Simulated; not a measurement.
{"fragment": "CHCC", "formula": "C3H", "face": "HfN(100)", "about": "Part of a network of reactions for the thermal atomic layer deposition of HfN on itself. The slab was cut from the crystal at rev-vdW-DF2's lattice (a = 4.529 Å), and is 6.9 Å thick, with its lowest 50% of atoms held and Hf and N outermost. In rev-vdW-DF2 it had the lowest surface energy of 6 endings with the film's own formula, of 6 low-index faces that aren't polar, each in its smallest cell. In rev-vdW-DF2's tests of this slab with Cl, CO and an adatom, a finer k-mesh than the energies' moved an energy of adsorption by up to 0.02 eV (1.1%), a wider cell (where the site was the same) by 0.01 eV (0.6%), and more held layers by 0.07 eV (3.0%), where the percentages are of those energies' mean size. Its low work function can bring the program's warning of density in the vacuum, but 7.5 Å more vacuum moved the energies of NH₃, NH₂ and Br by at most 0.001 eV (0.1% of their binding). Vibrations are taken on a rigid slab, so by the reduced mass the stretch of a bond to one of its N, other than H's, can be a quarter or more too low.", "method": "Plane-wave PAW DFT. rev-vdW-DF2 made the structures and vibrations, from starts that learned potentials proposed, and r²SCAN+rVV10, optB88-vdW and RPBE are single points on those structures. optB88-vdW is close kin to rev-vdW-DF2, so their agreement shows little, and RPBE has no dispersion, so it binds large fragments too weakly. A star marks what is adsorbed. Each fragment is alone in its cell on a clean face, where a film that grows is crowded and rough. Energies are electronic, with no zero-point energy unless they say so. The slab is Hf40N40, with its lowest 40 atoms held, in a cell of 1.03 nm² by 22.5 Å, with a dipole correction. Its k-mesh is 2×2 shifted for structures and 3×3 for energies, which are extrapolated from a Gaussian smearing of 0.2 eV. Each energy had a search for lower electronic states. rev-vdW-DF2's also tested for a magnet, and the other methods have spin only where it found one. Free molecules and solids were relaxed in rev-vdW-DF2 too, in cells and meshes of their own, and each method has one cutoff for them and the slab. Atoms count as bonded within 1.22 times the sum of their covalent radii plus 0.1 Å, and hollows of different stacking aren't told apart. Wavenumbers are with the slab held still, so by the reduced mass the stretch of a bond to one of its atoms is too low, by up to about half where that atom is much the lighter.", "search": "The learned potential PET-MAD relaxed 112 starts, which were made by docking it at random sites. It then tried 64 changes to the lowest. Another learned potential relaxed 144 more starts. DFT relaxed 5 of the proposed structures.", "known_errors": ["Against 9 binding energies of H, O and small molecules on Ru, Rh and Ir, derived from measurements, the mean absolute error was 0.33 eV (29% of the mean size) in rev-vdW-DF2, 0.49 (43%) in r²SCAN+rVV10, 0.33 (29%) in optB88-vdW and 0.29 (25%) in RPBE. In rev-vdW-DF2, all of them were too strong. RPBE's error is mostly that of NH₃ and two alkanes, which it binds too weakly or not at all. In rev-vdW-DF2, 7 differences between them of over 0.2 eV (0.61 on average) were 25% off, and 100% had the right sign. So rev-vdW-DF2 missed our pass mark (0.2 eV and 25%, with differences under 50% off and 85% right in sign). Trends between faces are barely tested. No measured case had a halogen, a precursor or a large ligand, or was on Mo or a compound.", "A random 75 early fragments were searched again, about three times as hard and from another seed. In rev-vdW-DF2 that found a state over 0.1 eV lower (3% of a mean formation energy) in 6 of them, by at most 0.8 eV. The larger ones among them had had about 50 to 65 starts on PET-MAD, where later ones have 112."], "first_starts_that_became_something_else_on_PET-MAD": {"cyclo[CCCH]*": 2}, "formation_energy_eV": {"reaction": "3 CH4(g) → CHCC* + 5.5 H2(g)", "rev-vdW-DF2": 4.61, "r²SCAN+rVV10": 4.64, "optB88-vdW": 4.33, "RPBE": 5.31, "range": "0.98 eV, 21% of their mean size (0.31 eV without RPBE)", "signs": "agree"}, "in_rev-vdW-DF2": {"bonded": "C to 2 Hf (×2); C to 1 Hf", "bonds_to_the_slab_Å": {"C1–Hf(s)": [2.22, 2.54], "C2–Hf(s)": [2.41], "C3–Hf(s)": [2.35, 2.47]}, "own_bonds_Å": {"C1–C2": 1.28, "C2–C3": 1.37, "C3–H4": 1.1}, "bader_charge_e": -1.59, "bader_charges_e": {"C1": -0.55, "C2": -0.51, "C3": -0.54, "H4": 0.01}, "work_function_eV": {"clean": 2.87, "with_it": 3.65}, "d_band_centre_of_the_bonded_atoms_when_clean_eV": 1.44, "largest_move_of_a_slab_atom_Å": 0.37, "wavenumbers_cm-1": "186 206 228 368 427 498 566 641 1009 1146 1797 2965", "poses_and_their_eV_above_it_on_the_structures_mesh": [["C to 2 Hf (×2); C to 1 Hf", 0.0], ["C to 1 Hf (×2); C to 2 Hf", 0.14], ["C to 2 Hf (×2)", 0.26]], "structure_Å": "C1 0.00 0.00 1.94; C2 0.65 1.05 2.27; C3 1.36 2.19 1.98; H4 2.26 2.43 2.56; Hf(s) 1.79 0.53 0.21; Hf(s) -1.11 -0.53 0.09; Hf(s) 0.91 3.48 0.07"}, "run_times": ["a search for a fragment's poses with the learned potential PET-MAD (84 atoms): 374 s on 16 vCPUs (AMD EPYC).", "relaxations with a learned potential, and not DFT (84 atoms): 19 s on one shared H100.", "rev-vdW-DF2 relaxation of a slab, 6 runs (80 to 84 atoms): 41 to 256 s each on 16 vCPUs (AMD EPYC, Intel Xeon).", "rev-vdW-DF2 single point on a slab, with a search for lower electronic states, 3 runs (80 to 84 atoms): 29 to 1,110 s each on 16 vCPUs (AMD EPYC, Intel Xeon).", "r²SCAN+rVV10 single point on a slab, with a search for lower electronic states, 2 runs (80 to 84 atoms): 375 to 399 s each on 16 vCPUs (Intel Xeon).", "optB88-vdW single point on a slab, with a search for lower electronic states, 2 runs (80 to 84 atoms): 71 to 164 s each on 16 vCPUs (AMD EPYC, Intel Xeon).", "RPBE single point on a slab, with a search for lower electronic states, 2 runs (80 to 84 atoms): 51 to 100 s each on 16 vCPUs (AMD EPYC, Intel Xeon).", "rev-vdW-DF2 force constants of an adsorbate by finite differences in the DFT code (84 atoms): 678 s on 16 vCPUs (Intel Xeon)."]}